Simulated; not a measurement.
{"formula": "Bi2O3", "space_group": "P2_1/c", "property": "a structure, formation energy and energy above competing phases from up to four learned potentials", "method": {"name": "a look by learned potentials, starting from the crystal as relaxed in r²SCAN", "program": "UPET 0.3.1; MACE 0.3.16; ASE 3.30", "run_in": "the learned potential PET-MAD", "as_run": ["Learned potentials relaxed the crystal again, with its symmetry kept, so the structure and all values here come from their relaxations and not from DFT's. They give no moments and no gap. This is PET-MAD's structure."], "in_general": "Up to four learned potentials, and not DFT, relax the crystal, its elements and its likeliest competing phases: PET-MAD 1.6 and PET-OMATPES, which learned r²SCAN, and PET-OMat and MACE-MPA-0, which learned PBE. The first that suits it gives the values. None has dispersion or tells magnetic orders apart. For nine in ten dense, nonmagnetic crystals, volume was within 1% of r²SCAN's, and energy above competing phases within 25 meV per atom. ASE relaxes each structure, and our own scripts compare their energies. A gas is taken as a solid, with a fixed correction to r²SCAN's gas in the potentials that learned that functional."}, "notes": ["potential | learned from | space group | volume (Å³ per atom) | formation energy (eV per atom) | height above the lowest mixture (meV per atom) | height above the formula's lowest other listed structure (meV per atom)", "Fixed settings of the potentials' relaxations of a crystal and its competing phases, unless a run says otherwise: BFGS moves the atoms and the cell together, in steps of up to 0.15 Å, until the forces are under 0.003 eV/Å or ten energies in a row lie within 0.04 meV per atom. It stops after 300 steps, or fewer in a cell of over 20 atoms, and has then settled only if its energy moved by under 2 meV per atom in the last fifth of those steps."], "structure": {"cell": {"a": 5.87, "b": 8.222, "c": 7.514, "beta": 112.94}, "sites": [["Bi", "4e", 0.0239, 0.1821, 0.3623], ["Bi", "4e", 0.4589, 0.5419, 0.723], ["O", "4e", 0.232, 0.5288, 0.9911], ["O", "4e", 0.2652, 0.5478, 0.3731], ["O", "4e", 0.277, 0.1963, 0.2084]], "relaxed_in": "r²SCAN", "starting_structure": "a measured one from the Crystallography Open Database"}, "values": {"volume_in_a_learned_potential_at_its_own_relaxed_structure_in_Å³_per_atom": 16.67, "formation_energy_in_a_learned_potential_at_its_own_relaxed_structures_in_eV_per_atom": -1.283, "energy_above_competing_phases_in_a_learned_potential_at_its_own_relaxed_structures_in_meV_per_atom": -44}, "notes_on_the_results": {"notes": ["Learned potentials relaxed the crystal again, with its symmetry kept, so the structure and all values here come from their relaxations and not from DFT's. They give no moments and no gap. This is PET-MAD's structure.", "Relaxed Bi₂O₃: space group P2_1/c, 20 atoms in the primitive cell, 16.67 Å³ per atom, 9.28 g/cm³", "{\"group\": \"P2_1/c\", \"cell\": {\"a\": 5.86, \"b\": 8.214, \"c\": 7.507, \"beta\": 112.67}, \"sites\": [[\"Bi\", \"4e\", 0.0241, 0.1829, 0.3649], [\"Bi\", \"4e\", 0.4581, 0.5415, 0.722], [\"O\", \"4e\", 0.2328, 0.5286, 0.991], [\"O\", \"4e\", 0.2649, 0.5497, 0.3742], [\"O\", \"4e\", 0.2769, 0.1996, 0.2073]]}", "Neighbours: Bi1 has 5 O (3 at 2.13 to 2.23 and 2 at 2.51 to 2.61 Å). Bi2 has 6 O at 2.15 to 2.81 Å. O1 has 4 Bi at 2.13 to 2.81 Å. O2 has 3 Bi (1 at 2.15, 1 at 2.22 and 1 at 2.41 Å). O3 has 4 Bi (2 at 2.23, 1 at 2.57 and 1 at 2.61 Å, the nearest two 109° apart). The shortest Bi–Bi distance is 3.48 Å.", "PET-MAD | r²SCAN | P2_1/c | 16.67 | −1.283 | −44 | −6", "PET-OMATPES | r²SCAN | P2_1/c | 16.42 | −1.294 | −54 | −14", "PET-OMat | PBE | P2_1/c | 17.12 | −1.204 | −51 | −20", "MACE-MPA-0 | PBE | P2_1/c | 17.24 | −1.179 | −51 | −12", "Each potential's energies are on its own scale. It relaxed the elements too, and the listed phases that were likeliest to compete: 3 compounds of other formulas and 3 other structures of this formula. In PET-MAD the energy above these competing phases is −44 meV per atom, which is the height above the mixture.", "In each potential, the lowest mixture is 99.5% Bi₂₅O₃₈ (from the Materials Project, space group P1) and 0.5% elemental Bi (space group R-3m), by atoms. In PET-MAD, PET-OMat and MACE-MPA-0, the formula's lowest other listed structure is Bi₂O₃ (from the Materials Project, space group Pccn). In PET-OMATPES, it is Bi₂O₃ (from the Materials Project, space group P2_1/c).", "Relaxing the crystal took 16 steps in PET-MAD, 22 steps in PET-OMATPES (from PET-MAD's result), 24 steps in PET-OMat and 26 steps in MACE-MPA-0."]}, "run_times": {"this_calculation": ["The learned potentials MACE-MPA-0, PET-MAD, PET-OMat and PET-OMATPES, relaxation in each, 11 runs: from 21 s (2 atoms) to 82 s (63 atoms) on 4 vCPUs, summing to 7.5 min."]}}